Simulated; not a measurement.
{"title": "CH₂F₂ breaking its C–F bond, on bare β-Ga₂O₃(010)", "sort": "an etchant's dissociation", "process": "chemical etching, by neutral molecules or atoms in a vacuum, with no ions, light or solvent", "equation": "the surface + CH₂F₂(g) → CH₂F (on 1 O) + F (on 2 Ga), with the surface's O90–Ga104 formed", "notation": "A star marks an atom that is bound to the rest of the solid, a dot a dangling bond, and (g) one molecule or atom in the gas.", "surface": "bare β-Ga₂O₃(010).", "molecules": ["CH₂F₂, difluoromethane"], "series": [{"series": "A molecule breaks one of its bonds on a bare surface (the surface: bare β-Ga₂O₃(010))", "what_changes": "the etchant", "here": "CH₂F₂"}, {"series": "A molecule breaks one of its bonds on a bare surface (the etchant: CH₂F₂)", "what_changes": "the surface and its site", "here": "bare β-Ga₂O₃(010)"}], "method": {"slab": "The slab was cut from the bulk crystal, with 6 planes, of which the lowest 2 are held. Its back is bare and relaxed. For this record DFT relaxed all but the 40 held atoms of the slab's 120 (Ga₄₈O₇₂), in a periodic cell of 11.59 by 12.21 Å at 104° (1.37 nm²) that is 25 Å high. The cell's sides and the held atoms' places were set beforehand, with our DFT code, another plane-wave PAW code.", "dft": "Plane-wave PAW DFT in VASP 6.6.1, with a cutoff of 500 eV, the Γ point alone, Gaussian smearing of 0.01 eV and a dipole correction. Each gas is one molecule in a box, at the same cutoff. The PAW datasets are VASP's C_GW_new, F_GW_new, Ga_d, H_GW and O_GW_new, whose projectors are applied in real space on slabs. Structures were converged on r²SCAN+rVV10's own forces, to 0.03 eV/Å unless a doubt says otherwise, by our optimiser, in which a learned potential only chooses the next point. Each energy is then a single point from a fresh start, with its total moment held at a whole number. Where a closed shell on a slab had orbitals that polarise easily, or a narrow gap, a start with opposed moments was tried too, and a triplet if that won, if the gap was narrow or, in r²SCAN+rVV10, if one atom had filled and empty levels close together. A molecule with a small gap was tried at other total moments. Other methods began from r²SCAN+rVV10's moments, and on a slab kept an open shell's total. The lowest state is given, and that search can miss a lower one. The values in HSE06-D3(BJ), rev-vdW-DF2 and RPBE are such single points on r²SCAN+rVV10's structures, and not those methods' own minima or saddles. RPBE has no dispersion term, so can put a state that dispersion binds, as it does a large adsorbed molecule, far too high. Short launches in RPBE start each run, seed its spins, and print the charges of r²SCAN+rVV10's orbitals, which they then hold still. Their energies and forces, of which VASP can warn, aren't used. HSE06's exact exchange is on VASP's coarser grid (PRECFOCK = Fast), which by an estimate puts about 1% of such cases off by 0.02 to 0.05 eV, or over 10% of a small value.", "search": "Paths were searched with the potential PET-MAD (PET-MAD-S 1.6, learned from r²SCAN without spin), with D3(BJ) added. From 16 choices of reacting atoms it relaxed 112 poses with the bonds half made, tried to climb from 16 of them to saddles, and drove the bonds from 10 other starts, and found 18 paths, repeats included. 5 of the lowest paths were then tried in DFT. The record gives one that runs downhill from the gas if there is one, and otherwise the lowest, preferring those without side reactions. Each saddle has a negative curvature in DFT, and was followed down on both sides. A lower path, or another reaction altogether, may exist. Any barrier between the gas and the path's start wasn't searched for in DFT. Beside those counts, a second search from 40 new starts, with another learned potential, offered DFT two further paths. The lowest product was sought from poses of the whole gas, and then by 188 relaxations in another learned potential, with the fragments set down at random sites or as in like cases' products. DFT relaxed 3 of the forms that those searches gave. The times that are listed leave out those searches' runs on the potentials.", "zero_point_terms": "They are harmonic, from the vibrations of 12 atoms at and around the reacting bonds, with all the others held. DFT's are from central differences of 0.03 Å, which soften the turning of an X–H, so that a free H₂'s or HF's reads up to about 200i cm⁻¹. "}, "known_errors": ["This sort of step hasn't been checked against measurements. Where 17 saddles from the same search were set against experiments, mostly for small molecules on silicon and metals, r²SCAN+rVV10's energy from the gas was off by 0.38 eV on average (70% of their mean size), and too low in 16. These checks, and any counts of repeated searches, are from calculations in our DFT code, another code. The quickest 26 of 28 steps that were searched afresh in both codes had the same sort of outcome, though in one a search found only a part of the path. Their r²SCAN+rVV10 barriers and other energies differed by a mean 0.018 eV (under 2%), and by at most 0.05 eV but for two reaction energies (0.13 and 0.28 eV), whose searches probably found different products. The other 2 weren't compared.", "In a random 44 steps with a whole barrier, a harder search from another seed moved that by a mean 0.04 eV (3%), and lowered no highest saddle by over 0.05 eV, but in two it found only a barrier 0.3 or 0.5 eV (5 or 48%) higher. Of eight with a partial or stray path, it lowered one by 1.05 eV (75% of those barriers' mean). Of 11 with no barrier, it gave a saddle in one. ", "Energies are electronic ones, extrapolated to no smearing, with no zero-point, thermal or entropy terms and no spin–orbit coupling. They hold for this slab and coverage, and the slab's size wasn't varied for this case.", "The usual search tries only some starts, at nearby pairs of sites, so for a dissociation it can miss a much easier route, such as an attack from another side or by a farther atom."], "reacting_bonds": {"mechanism_searched": "One C–F bond parts. The halves were drawn towards open atoms of the surface, but are free to end anywhere, or to part further.", "site_and_mechanism": "with F drawn to Ga and C to O", "bonds_to_break": ["F124–C121"], "pairs_that_the_search_drew_together": ["Ga101–F124", "O111–C121"]}, "outcome": "One saddle was found on the path. The lowest product found with no other bond of the gas parted is CH₂F (on 1 Ga and 1 O) + F (on 2 Ga).", "values": [{"quantity": "barrier", "definition": "The energy of the saddle less that of the adsorbed complex. The path itself starts 0.10 eV above the latter, and no barrier between those two was calculated.", "eV": {"r²SCAN+rVV10": 1.18, "HSE06-D3(BJ)": 1.32, "rev-vdW-DF2": 1.07, "RPBE": 1.17}, "agreement": "The slab's 3 methods with dispersion span 0.25 eV, or 21% of r²SCAN+rVV10's value.", "zero_point_term_to_add_eV": {"r²SCAN+rVV10": -0.03}}, {"quantity": "saddle's energy from the gas", "definition": "The energy of the saddle less that of the reactants apart. It's negative where the saddle lies below the gas's level.", "eV": {"r²SCAN+rVV10": 0.3, "HSE06-D3(BJ)": 0.66, "rev-vdW-DF2": 0.45, "RPBE": 1.18}, "agreement": "The slab's 3 methods with dispersion agree on the sign, and span 0.36 eV, or 120% of r²SCAN+rVV10's value. RPBE, without dispersion, has the same sign as r²SCAN+rVV10.", "zero_point_term_to_add_eV": {"r²SCAN+rVV10": 0.02}}, {"quantity": "reverse barrier", "definition": "The energy of the saddle less that of the path's end.", "eV": {"r²SCAN+rVV10": 2.77, "HSE06-D3(BJ)": 2.95, "rev-vdW-DF2": 2.57, "RPBE": 2.58}, "agreement": "The slab's 3 methods with dispersion span 0.38 eV, or 14% of r²SCAN+rVV10's value.", "zero_point_term_to_add_eV": {"r²SCAN+rVV10": -0.03}}, {"quantity": "adsorption energy", "definition": "The energy of the adsorbed complex less that of the reactants apart. It's negative where the gas binds, before it reacts. Only places near the reacting sites were searched.", "eV": {"r²SCAN+rVV10": -0.88, "HSE06-D3(BJ)": -0.67, "rev-vdW-DF2": -0.62, "RPBE": 0.01}, "agreement": "The slab's 3 methods with dispersion agree on the sign, and span 0.26 eV, or 30% of r²SCAN+rVV10's value.", "zero_point_term_to_add_eV": {"r²SCAN+rVV10": 0.05}}, {"quantity": "reaction energy", "definition": "The energy of the path's end less that of the reactants apart. It's negative where the step releases energy. The product is the minimum in which this path ends, and may not be the lowest.", "eV": {"r²SCAN+rVV10": -2.47, "HSE06-D3(BJ)": -2.29, "rev-vdW-DF2": -2.11, "RPBE": -1.39}, "agreement": "The slab's 3 methods with dispersion agree on the sign, and span 0.36 eV, or 15% of r²SCAN+rVV10's value. RPBE, without dispersion, has the same sign as r²SCAN+rVV10.", "zero_point_term_to_add_eV": {"r²SCAN+rVV10": 0.05}}, {"quantity": "reaction energy to the lowest product found", "definition": "The energy of the same bond's splitting, to the lowest product of a separate search over sites and conformers, which a learned potential proposed and DFT relaxed. No path to that product was calculated. This case's series take this value. In it C121 is bonded to H123, H122, O110 and F125; F124 is bonded to Ga101 and Ga103. The lowest product also has Ga88–O110 parted, which its energy includes.", "eV": {"r²SCAN+rVV10": -2.98, "HSE06-D3(BJ)": -2.72, "rev-vdW-DF2": -2.57, "RPBE": -1.9}, "agreement": "The slab's 3 methods with dispersion agree on the sign, and span 0.41 eV, or 14% of r²SCAN+rVV10's value. RPBE, without dispersion, has the same sign as r²SCAN+rVV10."}], "rate_constants": {"about": "log₁₀ of rates in s⁻¹ over one saddle at one site, by harmonic transition-state theory. Each takes its method's energies, and r²SCAN+rVV10's quantum vibrations of the atoms that the zero-point terms cover, with those under 50 cm⁻¹ raised to that. The spread is that of the methods with dispersion. It isn't the whole error, since tunnelling, other paths, anharmonic motion and the other atoms' entropy are left out. None is given where a barrier is too low for the theory, or from a molecule that the method binds by under 3kT. They haven't been checked against measurements, and aren't rates of growth or etching.", "tables": [{"of": "From the gas over the saddle. It's for a free site and an ideal gas at 1 Torr, and holds while adsorbed molecules mostly desorb again. None is given where they would mostly fill the site.", "rates": [{"celsius": 25, "log10_per_second": {"r²SCAN+rVV10": null, "HSE06-D3(BJ)": -11.0, "rev-vdW-DF2": -7.5, "RPBE": -19.9}}, {"celsius": 250, "log10_per_second": {"r²SCAN+rVV10": -2.4, "HSE06-D3(BJ)": -5.8, "rev-vdW-DF2": -3.9, "RPBE": -10.9}, "spread_in_decades": 3.4}, {"celsius": 600, "log10_per_second": {"r²SCAN+rVV10": -0.8, "HSE06-D3(BJ)": -2.9, "rev-vdW-DF2": -1.7, "RPBE": -5.9}, "spread_in_decades": 2.1}]}, {"of": "From the adsorbed complex over the saddle. The molecule can desorb instead, so this doesn't rank gases by how readily they react.", "rates": [{"celsius": 25, "log10_per_second": {"r²SCAN+rVV10": -7.2, "HSE06-D3(BJ)": -9.7, "rev-vdW-DF2": -5.5, "RPBE": null}, "spread_in_decades": 4.2}, {"celsius": 250, "log10_per_second": {"r²SCAN+rVV10": 1.2, "HSE06-D3(BJ)": -0.2, "rev-vdW-DF2": 2.2, "RPBE": null}, "spread_in_decades": 2.4}, {"celsius": 600, "log10_per_second": {"r²SCAN+rVV10": 5.7, "HSE06-D3(BJ)": 4.9, "rev-vdW-DF2": 6.3, "RPBE": null}, "spread_in_decades": 1.4}]}, {"of": "Backwards from the path's end over the saddle.", "rates": [{"celsius": 25, "log10_per_second": {"r²SCAN+rVV10": -33.7, "HSE06-D3(BJ)": -36.7, "rev-vdW-DF2": -30.2, "RPBE": -30.4}, "spread_in_decades": 6.5}, {"celsius": 250, "log10_per_second": {"r²SCAN+rVV10": -13.6, "HSE06-D3(BJ)": -15.3, "rev-vdW-DF2": -11.6, "RPBE": -11.7}, "spread_in_decades": 3.7}, {"celsius": 600, "log10_per_second": {"r²SCAN+rVV10": -2.9, "HSE06-D3(BJ)": -4.0, "rev-vdW-DF2": -1.8, "RPBE": -1.8}, "spread_in_decades": 2.2}]}]}, "states": {"about": "All of these are r²SCAN+rVV10's, unless a key names another method. An atom's number is its place in the cell, and a bonded neighbour is any atom within about 1.3 times the sum of the covalent radii, which at a saddle can be a mere contact. Energies count from the surface before the step, with any arriving gas far away. An imaginary wavenumber is from DFT's curvature along a direction that the optimiser's model gave, so its size is roughly a lower limit. Stiff vibrations are the harmonic ones above 1300 cm⁻¹, of the atoms around the reacting bonds alone. A slab's gap and edges are those of the whole thin slab at its k-points, surface states and underside included, so they aren't the material's own. Where a molecule has no bound empty level, its LUMO is a state of its box. The dipole is the whole cell's, and is positive where its positive end is on top. Bader's charges are from VASP's smooth valence density, in basins that critic2 found, and in tests lay up to 0.23 e from those of our DFT code (about 6% of Si's, and 10% of H's). ", "in_order": [{"state": "the surface before the step", "is": "a minimum", "bonded_neighbours_Å": {"Ga101": "O110 1.73, O113 1.80, O99 1.84", "O111": "Ga104 1.73, Ga85 1.86"}, "bader_charges_e": {"Ga101": 1.8, "O111": -1.21}, "gap_eV": {"r²SCAN+rVV10": 1.87, "HSE06-D3(BJ)": 3.06}, "band_edges_from_the_vacuum_eV": {"r²SCAN+rVV10": {"highest_filled": -6.44, "lowest_empty": -4.57}, "HSE06-D3(BJ)": {"highest_filled": -7.21, "lowest_empty": -4.16}}, "dipole_e_Å": -0.03}, {"state": "the arriving gas", "is": "a molecule of CH₂F₂", "lengths_Å": {"F124–C121": 1.36}, "stiff_vibrations_per_cm": [1437, 1518, 3028, 3103], "bonded_neighbours_Å": {"C121": "H122 1.09, H123 1.09, F124 1.36, F125 1.36", "F124": "C121 1.36"}, "bader_charges_e": {"C121": 1.16, "F124": -0.67}, "homo_lumo_gap_eV": {"r²SCAN+rVV10": 8.4, "HSE06-D3(BJ)": 9.16}}, {"state": "the adsorbed complex", "is": "a minimum off the path, the lowest that was found with the gas whole, which may lie at another site", "energy_eV": -0.88, "lengths_Å": {"F124–C121": 1.39, "F125–Ga103": 2.24, "F124–Ga101": 2.28}, "stiff_vibrations_per_cm": [1425, 1482, 3088, 3198], "bonded_neighbours_Å": {"Ga101": "O110 1.74, O113 1.82, O99 1.84, F124 2.28", "Ga103": "O112 1.74, O115 1.81, O97 1.84, F125 2.24", "C121": "H123 1.09, H122 1.09, F125 1.38, F124 1.39", "F124": "C121 1.39, Ga101 2.28", "F125": "C121 1.38, Ga103 2.24"}, "bader_charges_e": {"Ga101": 1.85, "Ga103": 1.85, "C121": 1.0, "F124": -0.67, "F125": -0.67, "sum over the atoms from the gas": 0.02}, "gap_eV": {"r²SCAN+rVV10": 1.9, "HSE06-D3(BJ)": 3.09}, "dipole_e_Å": 0.54, "other_bonds_since_the_reactants": "Ga103–F125 formed"}, {"state": "the path's start", "is": "a minimum", "energy_eV": -0.77, "lengths_Å": {"F124–C121": 1.44, "Ga101–F124": 2.1, "O111–C121": 2.86}}, {"state": "the saddle", "is": "a saddle", "energy_eV": 0.3, "lengths_Å": {"F124–C121": 1.91, "Ga101–F124": 1.89, "O111–C121": 2.16}, "imaginary_wavenumber_per_cm": 313, "stiff_vibrations_per_cm": [1302, 1507, 3095, 3321], "bonded_neighbours_Å": {"Ga101": "O110 1.76, O113 1.82, O99 1.91, F124 1.89", "O111": "Ga104 1.77, Ga85 1.92", "C121": "H123 1.07, H122 1.08, F125 1.29", "F124": "Ga101 1.89"}, "bader_charges_e": {"Ga101": 1.91, "O111": -1.19, "C121": 0.81, "F124": -0.67, "sum over the atoms from the gas": -0.06}, "gap_eV": {"r²SCAN+rVV10": 1.91, "HSE06-D3(BJ)": 3.1}, "dipole_e_Å": 0.0, "other_bonds_since_the_reactants": "O90–Ga104 formed"}, {"state": "the path's end", "is": "a minimum", "energy_eV": -2.47, "lengths_Å": {"F124–C121": 3.16, "Ga101–F124": 1.96, "O111–C121": 1.4}, "stiff_vibrations_per_cm": [1415, 1526, 3005, 3140], "bonded_neighbours_Å": {"Ga101": "O110 1.77, O113 1.82, O99 1.88, F124 1.96", "O111": "C121 1.40, Ga104 1.85, Ga85 2.07", "C121": "H123 1.09, H122 1.10, F125 1.38, O111 1.40", "F124": "Ga103 1.94, Ga101 1.96"}, "bader_charges_e": {"Ga101": 1.91, "O111": -1.24, "C121": 1.06, "F124": -0.75, "sum over the atoms from the gas": -0.17}, "gap_eV": {"r²SCAN+rVV10": 1.88, "HSE06-D3(BJ)": 3.06}, "dipole_e_Å": 0.0, "other_bonds_since_the_reactants": "O90–Ga104 and Ga103–F124 formed"}]}, "structures": {"about": "Positions in Å of the reacting groups and the atoms that hold them, with the vacuum along +z. The minima and saddles are r²SCAN+rVV10's. The slab is periodic in its plane, so two bonded atoms may be printed a cell apart.", "the path's start": "Ga85 4.46 -1.88 12.32; O99 4.22 0.04 12.24; Ga101 4.33 1.31 13.59; Ga103 1.42 -1.45 13.47; Ga104 7.22 -1.51 13.38; O110 5.96 1.88 13.86; O111 5.60 -1.95 13.82; O113 2.82 2.29 13.74; C121 4.74 -0.52 16.14; H122 5.72 -0.08 15.94; H123 4.64 -1.57 15.90; F124 3.82 0.16 15.27; F125 4.33 -0.23 17.38", "the saddle": "Ga85 4.44 -1.89 12.30; O99 4.23 0.03 12.37; Ga101 4.25 1.32 13.78; Ga103 1.43 -1.41 13.47; Ga104 7.27 -1.83 13.18; O110 5.90 1.95 13.83; O111 5.65 -2.23 13.75; O113 2.75 2.36 13.72; C121 5.07 -0.94 15.39; H122 5.73 -0.27 14.86; H123 4.19 -1.47 15.06; F124 3.88 0.55 15.46; F125 5.51 -1.26 16.56", "the path's end": "Ga85 4.34 -1.90 12.23; O99 4.22 0.00 12.25; Ga101 4.10 1.16 13.72; Ga103 1.69 -1.06 13.76; Ga104 7.41 -1.83 13.11; O110 5.76 1.72 13.95; O111 5.70 -2.02 13.78; O113 2.74 2.37 13.72; C121 5.54 -1.77 15.15; H122 5.73 -0.72 15.39; H123 4.55 -2.10 15.46; F124 2.94 0.00 14.79; F125 6.50 -2.52 15.81"}, "run_times": ["search for the step's paths with the learned potential PET-MAD and D3(BJ) (125 atoms): 2,223 s on 16 vCPUs (Intel Xeon).", "starts for a second search with the learned potential PET-MAD and D3(BJ) (125 atoms): 331 s on 8 vCPUs (Intel Xeon).", "searches for saddles and their ends with a learned potential, and not DFT (125 atoms): 37 s on one shared H100.", "single points on a second search's paths with the learned potential PET-MAD and D3(BJ) (125 atoms): 100 s on 4 vCPUs (AMD EPYC).", "r²SCAN+rVV10 relaxation in VASP, with the learned potential PET-MAD choosing the steps, 7 runs (120 to 125 atoms): 746 to 1,759 s each on 32 vCPUs (AMD EPYC, Intel Xeon).", "r²SCAN+rVV10 single point in VASP, after a rough start in RPBE, 10 runs (120 to 125 atoms): 487 to 782 s each on 32 vCPUs (AMD EPYC, Intel Xeon).", "r²SCAN+rVV10 relaxation of a molecule in VASP, with the learned potential PET-MAD choosing the steps (5 atoms): 182 s on 8 vCPUs (AMD EPYC).", "r²SCAN+rVV10 single point of a molecule in VASP, after a rough start in RPBE (5 atoms): 83 s on 8 vCPUs (Intel Xeon).", "r²SCAN+rVV10 search for saddles and their ends in VASP, with the learned potential PET-MAD choosing the steps (125 atoms): 30,589 s on 32 vCPUs (Intel Xeon).", "rev-vdW-DF2 single point in VASP, after a rough start in RPBE, 5 runs (120 to 125 atoms): 706 to 851 s each on 16 vCPUs (AMD EPYC, Intel Xeon).", "RPBE single point in VASP, after a rough start in RPBE, 5 runs (120 to 125 atoms): 322 to 687 s each on 16 vCPUs (AMD EPYC, Intel Xeon).", "HSE06-D3(BJ) single point in VASP, after a rough start in RPBE, 5 runs (120 to 125 atoms): 1,188 to 1,522 s each on 32 vCPUs (AMD EPYC, Intel Xeon).", "rev-vdW-DF2 single point of a molecule in VASP, after a rough start in RPBE (5 atoms): 37 s on 8 vCPUs (AMD EPYC).", "RPBE single point of a molecule in VASP, after a rough start in RPBE (5 atoms): 20 s on 8 vCPUs (AMD EPYC).", "HSE06-D3(BJ) single point of a molecule in VASP, after a rough start in RPBE (5 atoms): 31 s on 8 vCPUs (AMD EPYC).", "r²SCAN+rVV10 force constants by finite differences in VASP, 4 runs (120 to 125 atoms): 6,735 to 18,601 s each on 32 vCPUs (AMD EPYC, Intel Xeon).", "r²SCAN+rVV10 force constants by finite differences in VASP (5 atoms): 788 s on 8 vCPUs (AMD EPYC)."]}